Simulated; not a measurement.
{"formula": "C6H4N2Se", "space_group": "P2_1/c", "property": "Bader charges", "method": {"name": "r²SCAN+rVV10, with Bader's analysis of the density", "program": "our DFT code", "known_error": "In our tests on over 100 crystals, our DFT code's and VASP's mean charges of an element differed by 0.01 e in the median, and by about 0.3 e at most, in perchlorates, where our DFT code's match a calculation with all the electrons."}, "notes": ["Sites are numbered by element in the order of the structure's list, and are given only where an element's atoms differ by 0.05 e or more.", "A Bader charge is not an oxidation state: in a salt it's usually smaller, and in an alloy it also counts how the atoms share the space.", "Our own script averages the atoms' charges, and gives any maximum of the density on a bond between two like atoms of a non-metal or metalloid to those atoms.", "The remaining notes are on the crystal's structure and ground state.", "In a crystal of molecules, the gap in r²SCAN+rVV10 was typically 35 to 45% narrower than by G₀W₀ in our tests."], "structure": {"cell": {"a": 7.615, "b": 7.696, "c": 10.932, "beta": 108.26}, "sites": [["C", "4e", 0.0348, 0.1489, 0.2255], ["C", "4e", 0.0885, 0.2031, 0.1213], ["C", "4e", 0.1495, 0.6111, 0.2922], ["C", "4e", 0.2088, 0.6824, 0.5147], ["C", "4e", 0.2737, 0.6299, 0.4152], ["C", "4e", 0.3924, 0.0271, 0.3382], ["H", "4e", 0.1966, 0.5669, 0.2137], ["H", "4e", 0.2319, 0.2362, 0.134], ["H", "4e", 0.3026, 0.6967, 0.612], ["H", "4e", 0.4194, 0.6044, 0.4327], ["N", "4e", 0.0306, 0.718, 0.4969], ["N", "4e", 0.4874, 0.0385, 0.6889], ["Se", "4e", 0.2116, 0.1291, 0.3952]], "relaxed_in": "r²SCAN+rVV10", "starting_structure": "a measured one from the Crystallography Open Database"}, "values": {"mean_charges_e": {"C": 0.27, "H": 0.09, "N": -1.3, "Se": 0.59}, "charges_of_unlike_sites_e": {"C1": -0.24, "C2": 0.59, "C3": 0.0, "C4": 0.55, "C5": -0.02, "C6": 0.76}, "mean_basin_volumes_Å3": {"C": 10.6, "H": 6.2, "N": 18.5, "Se": 26.7}}, "ground_state": {"method": "r²SCAN+rVV10", "program": "our DFT code", "energy_above_hull_meV_per_atom": 346, "magnetic_order": "none"}, "notes_on_the_results": {"notes": ["The remaining notes are on the crystal's structure and ground state.", "Its volume ends 7% smaller than in the measured structure from which it began. The calculation leaves out thermal and zero-point expansion."]}, "run_times": {"this_property": ["Our DFT code, r²SCAN+rVV10 single point with Bader charges (52 atoms, 72 k-points): 45 s on 16 vCPUs (Intel Xeon)."]}}